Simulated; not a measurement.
{"formula": "SrGa2O(BO3)2", "space_group": "R32", "property": "Seebeck coefficient against doping and temperature", "of": {"carriers": "holes"}, "method": {"name": "Boltzmann equation at a constant relaxation time, on r²SCAN's bands with spin–orbit coupling", "program": "The DFT code and BoltzTraP2 26.3.1", "known_error": "In our only tests with gaps over 1 eV in r²SCAN, on three oxides and TiCoSb, whose gaps reach 2.2 eV, it fell short of all 14 measured coefficients, typically by a third. Our checks add no k-points between the lines that a note describes, so a value can occasionally be off by several times what they show, above all where many bands cross near an edge, as in a supercell."}, "notes": ["Each mass is that of one parabolic band with as many holes and the same conductivity or Seebeck coefficient.", "The values without an axis are for grains of all orientations side by side.", "While one sign of carrier conducts, the coefficient depends on how the relaxation time changes with energy, and not on its length. The second set of values has scattering in proportion to the density of states, which in doped crystals missed measurements by more, nearly always falling short, and sometimes had the wrong sign.", "Doping only moves the Fermi level in the static crystal's bands, which is crude at 10²¹ per cm³. Phonon drag and polarons are left out, and whether the crystal can be so doped or so heated isn't calculated.", "The remaining notes are on the crystal's structure and ground state.", "The gap in r²SCAN is typically 20 to 30% too narrow, by our tests."], "caution": "Some of these results are doubtful; see the notes after them.", "values": {"net_doping_per_cm3": [1e+18, 1e+19, 1e+20, 1e+21], "seebeck_coefficient_microvolt_per_K": {"300 K": [817, 619, 420, 220], "600 K": [848, 650, 451, 250], "900 K": [860, 662, 463, 262]}, "seebeck_coefficient_with_scattering_by_density_of_states_microvolt_per_K": {"300 K": [805, 607, 409, 211], "600 K": [847, 649, 450, 250], "900 K": [865, 667, 468, 268]}, "seebeck_coefficient_by_axis_microvolt_per_K": {"a": {"300 K": [824, 625, 427, 228], "600 K": [856, 658, 459, 258], "900 K": [869, 671, 472, 271]}, "c": {"300 K": [813, 615, 416, 215], "600 K": [843, 644, 446, 244], "900 K": [853, 655, 456, 255]}}, "conductivity_over_relaxation_time_1e18_per_ohm_m_s": {"300 K": [0.0011, 0.011, 0.11, 0.98], "600 K": [0.00055, 0.0055, 0.055, 0.52], "900 K": [0.00037, 0.0037, 0.037, 0.35]}, "conductivity_over_relaxation_time_by_axis_1e18_per_ohm_m_s": {"a": {"300 K": [0.00062, 0.0062, 0.062, 0.57], "600 K": [0.00034, 0.0034, 0.034, 0.32], "900 K": [0.00024, 0.0024, 0.024, 0.23]}, "c": {"300 K": [0.002, 0.02, 0.19, 1.8], "600 K": [0.00097, 0.0097, 0.096, 0.9], "900 K": [0.00063, 0.0063, 0.063, 0.6]}}, "fermi_level_below_the_valence_band_top_eV": {"300 K": [-0.21, -0.15, -0.09, -0.03], "600 K": [-0.46, -0.34, -0.22, -0.1], "900 K": [-0.72, -0.54, -0.36, -0.18]}, "conductivity_mass_in_electron_masses": {"300 K": [26, 26, 27, 29], "600 K": [51, 51, 52, 55], "900 K": [76, 76, 77, 80]}, "seebeck_mass_in_electron_masses": {"300 K": [12, 12, 12, 11], "600 K": [7.8, 7.8, 7.7, 7.3], "900 K": [5.7, 5.7, 5.7, 5.4]}, "highest_power_factor_over_relaxation_time_1e10_W_per_m_K2_s": {"300 K": 4.7, "600 K": 3.2, "900 K": 2.4}, "doping_at_that_power_factor_per_cm3": {"300 K": 1e+21, "600 K": 1e+21, "900 K": 1e+21}, "seebeck_coefficient_at_that_power_factor_microvolt_per_K": {"300 K": 220, "600 K": 250, "900 K": 262}, "gap_of_these_bands_eV": 4.53}, "structure": {"cell": {"a": 4.938, "c": 24.954}, "sites": [["Sr", "3a", 0, 0, 0], ["Ga", "6c", 0, 0, 0.4301], ["B", "6c", 0, 0, 0.2659], ["O", "3b", 0, 0, 0.5], ["O", "18f", 0.0384, 0.7434, 0.2685]], "relaxed_in": "r²SCAN", "starting_structure": "a calculated one from the Alexandria database"}, "ground_state": {"method": "r²SCAN", "program": "dft", "energy_above_hull_meV_per_atom": 46, "magnetic_order": "none"}, "notes_on_the_results": {"notes": ["The holes are so heavy that they may hop rather than move in bands, which the calculation assumes.", "The bands have a gap of 4.53 eV, against a gap of 4.53 eV without spin–orbit coupling.", "Within 0.3 eV of their top, the valence bands have maxima at the zone-boundary point k = (0.5, 0, 0.5) (3 valleys) and at the zone-boundary point k = (0, 0.5, 1) (one valley, in one spin–orbit branch, 0.08 eV lower). Here k is in the reciprocal axes of the conventional cell. Valleys with a barrier of under 15 meV between them count as one. Where the coupling parts the spins, a valley that is named for a point may lie beside it. Where two bands cross, the interpolation can make the crossing look like a valley.", "The sums count the calculated bands' states within 1.2 eV of the band edges, with BoltzTraP2's limit on the Fermi function's argument (fd._FD_XMAX) set to 60. For the second set, our script finds the mean squared velocity at each energy in bins of 0.005 meV, on up to eight randomly shifted k-meshes.", "BoltzTraP2 interpolated the bands from 239 k-points that symmetry leaves distinct, and misses further points near the edges by about 1 meV. The crystal's lattice planes lie up to 8.3 Å apart, so each k-point near a band edge was put on a line of 16 across the zone, at right angles to those planes. As a check, the sums were repeated with lines of half as many, and with a Fourier series that is smoother from one line to the next, each time with other random shifts. That changes the given tables of Seebeck coefficients and conductivities by 2% or less, with a coefficient's size taken as at least 86 μV/K and at most 500.", "The highest power factor is sought among the dopings of 10¹⁷ to 10²¹ per cm³ that give the coefficient the carriers' own sign, and leave the Fermi level within 0.5 eV of the gap. At 300, 600 and 900 K it is still rising at one of those limits.", "The remaining notes are on the crystal's structure and ground state.", "Another structure of this formula, a measured one (COD 6000027) in space group Cmcm, lies 40 meV per atom below the crystal."]}, "run_times": {"this_property": ["r²SCAN+SOC single point with band energies, 3 runs (12 atoms, 64 k-points): from 15 s (bands at 16 k-points) to 30 s (bands at 62 k-points) on 16 vCPUs (Intel Xeon), summing to 64 s.", "r²SCAN+SOC single point with band energies (12 atoms, 64 k-points, bands at 172 k-points): 5.4 min on 4 vCPUs (Intel Xeon).", "BoltzTraP2, band interpolation and Boltzmann transport, 3 runs (12 atoms, 16 bands): from 17 s to 23 s (both of those: 239 irreducible k-points) on 4 vCPUs (AMD EPYC), summing to 57 s.", "BoltzTraP2, band interpolation and search for valleys (12 atoms, 16 bands, 73 irreducible k-points): 4 s on 4 vCPUs (AMD EPYC).", "Together these used 43 vCPU-minutes."]}}